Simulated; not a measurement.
{"formula": "NiRhZn6", "space_group": "Fmmm", "property": "plasma frequency and Fermi velocity", "method": {"name": "r²SCAN", "program": "The DFT code and BoltzTraP2 26.3.1", "known_error": "In our tests on 28 metals, its plasma frequencies missed the measured ones by 13% in the median and were mostly too high, most of all in the magnets Fe and FeSn, at 1.7 and 2.6 times the measured."}, "notes": ["BoltzTraP2 interpolated the bands from 323 irreducible k-points. The sums over the Fermi surface are at 300 K, without spin–orbit coupling. The plasma frequency is Drude's, unscreened. All electrons are taken to have one mean free path λ, which isn't calculated. Correlations that make electrons heavier are left out."], "structure": {"cell": {"a": 5.482, "b": 7.227, "c": 10.677}, "sites": [["Ni", "4a", 0, 0, 0], ["Rh", "4b", 0, 0, 0.5], ["Zn", "8i", 0, 0, 0.248], ["Zn", "16j", 0.25, 0.25, 0.1187]], "relaxed_in": "r²SCAN", "starting_structure": "a calculated one from the Alexandria database"}, "values": {"plasma_frequency_eV": 5.99, "rms_fermi_velocity_1e5_m_per_s": 7.37, "resistivity_times_mean_free_path_1e-16_ohm_m2": 10.7, "lowest_plasma_frequency_eV": 5.41, "highest_plasma_frequency_eV": 6.28, "resistivity_times_mean_free_path_along_best_axis_1e-16_ohm_m2": 9.53, "resistivity_times_mean_free_path_along_worst_axis_1e-16_ohm_m2": 13.8}, "ground_state": {"method": "r²SCAN", "program": "dft", "energy_above_hull_meV_per_atom": 97, "magnetic_order": "none"}, "notes_on_the_results": {"notes": ["The plasma frequency is 6.28 eV along c, 6.24 along b and 5.41 along a, with a root mean square of 5.99. On their own k-mesh, these sums have 0.33 states per eV and atom at the Fermi level.", "The resistivity times λ is 9.53 × 10⁻¹⁶ Ω m² along b, 9.74 along c and 13.8 along a, with a harmonic mean of 10.7."]}, "run_times": {"this_property": ["r²SCAN single point with band energies (8 atoms, 432 k-points, bands at 129 k-points): 11 s on 4 vCPUs (AMD EPYC).", "r²SCAN single point with band energies, 2 runs (8 atoms, 432 k-points): 11 s (bands at 320 k-points) and 15 s (bands at 323 k-points) on 16 vCPUs (AMD EPYC).", "BoltzTraP2, band interpolation and Boltzmann transport, 2 runs (8 atoms, 5 bands): 11 s (129 irreducible k-points) and 11 s (323 irreducible k-points) on 4 vCPUs (AMD EPYC).", "Together these used 9.1 vCPU-minutes."]}}